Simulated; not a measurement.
{"formula": "PaNp2S3", "space_group": "C2/m", "property": "band gap", "method": {"name": "HSE06, without phonons or spin–orbit coupling", "program": "dft", "known_error": "In our tests HSE06 left no gap in two magnets that are measured to have one of about 1 eV or more."}, "notes": ["The calculation keeps the crystal's symmetry, so it could miss a gap that needs orbitals or charges to order, or atoms to pair.", "The remaining notes are on the crystal's structure and ground state.", "Few compounds of Pa have been made, so a missing competing phase is likelier than usual.", "A partly filled 5f shell has several states in r²SCAN, and a calculation can end in one that is up to 0.1 eV per atom above the lowest, with another gap and another ranking of the magnetic orders. In our tests, r²SCAN's volumes for metals with moments on uranium, plutonium or americium ran from 6% too small to 15% too large.", "The ground state's moments on protactinium and neptunium are the spins alone, without the orbital moments that spin–orbit coupling brings. The real moments on protactinium and neptunium, and their order, may be quite different, and in many such metals they vanish.", "DFT can miss strong correlation in the 5f bands of protactinium and neptunium, so the real states at the Fermi level may be quite different.", "r²SCAN can give a metal moments that are too large, or that the real one lacks, and can choose the wrong order."], "structure": {"cell": {"a": 6.757, "b": 11.709, "c": 6.974, "beta": 108.87}, "sites": [["Pa", "4g", 0, 0.3336, 0], ["Np", "2a", 0, 0, 0], ["Np", "2d", 0, 0.5, 0.5], ["Np", "4h", 0, 0.1653, 0.5], ["S", "4i", 0.2532, 0, 0.7529], ["S", "8j", 0.2506, 0.1682, 0.2482]], "relaxed_in": "r²SCAN", "starting_structure": "a calculated one from the Alexandria database"}, "values": {"band_gap_eV": 0.0}, "ground_state": {"method": "r²SCAN", "program": "dft", "energy_above_hull_meV_per_atom": 3, "band_gap_eV": 0.0, "band_gap_with_spin_orbit_eV": 0.0, "magnetic_order": "ferrimagnetic"}, "notes_on_the_results": {"notes": ["Neither spin has a gap at the Fermi level in HSE06."]}, "run_times": {"this_property": ["HSE06 single point with band energies, 2 runs (12 atoms, 4×4×4 k-mesh, bands at 9 k-points, spin-polarised): 35 to 41 min each on 16 vCPUs (Intel Xeon).", "PBEsol+U single point, 3 runs (12 atoms, 12 k-points, spin-polarised): 23 s to 3.8 min each on 4 vCPUs (Intel Xeon), summing to 4.7 min.", "PBEsol+U search for the lowest filling of the orbitals (12 atoms, 12 k-points, spin-polarised, light settings): 96 s on 4 vCPUs (Intel Xeon).", "HSE06 single point with band energies, with its SCF unconverged, 2 runs (12 atoms, 4×4×4 k-mesh, bands at 9 k-points, spin-polarised): 2.6 to 12 min each on 16 vCPUs.", "Together these used 25 vCPU-hours."]}}